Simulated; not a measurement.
{"layers_of": "cod", "formula": "C8H12", "series": "Only the coverage changes.", "abbreviations": {"cod": "1,5-cyclooctadiene, C8H12"}, "face": "θ-CuAl₂(001)", "about": "Part of a network of reactions for the thermal atomic layer deposition of CuAl2 on itself. The slab was cut from the crystal at rev-vdW-DF2's lattice (a = 6.044, c = 4.870 Å), and is 7.1 Å thick, with its lowest 55% of atoms held and Al outermost. In rev-vdW-DF2 it had the lowest surface energy of 29 endings of 9 low-index faces that aren't polar, each in its smallest cell, at chemical potentials midway between those of the film's equilibria with its two neighbouring solids. In rev-vdW-DF2's tests of this slab with Cl, CO and an adatom, a finer k-mesh than the energies' moved an energy of adsorption by up to 0.07 eV (5.8%), a wider cell (where the site was the same) by 0.02 eV (1.8%), and more held layers by 0.10 eV (8.0%), where the percentages are of those energies' mean size. The film is taken to be this form of the crystal, though it may grow in another, or be amorphous.", "method": "Plane-wave PAW DFT in our DFT code. rev-vdW-DF2 made the structures and vibrations, from starts that learned potentials proposed, and r²SCAN+rVV10, optB88-vdW and RPBE are single points on those structures. optB88-vdW is close kin to rev-vdW-DF2, so their agreement shows little. RPBE has no dispersion, so it binds large fragments too weakly, to the slab and to each other. A star marks what is adsorbed. Energies are electronic, with no zero-point energy unless they say so. PET-MAD ran with D3 dispersion. The slab is Al64Cu24, with its lowest 48 atoms held, in a cell of 1.46 nm² by 27.5 Å, with a dipole correction. Its k-mesh is 3×3 for structures and 3×3 for energies, which are extrapolated from a Gaussian smearing of 0.2 eV. Each energy had a search for lower electronic states. rev-vdW-DF2's also tested for a magnet, and the other methods have spin only where it found one. Each layer is the lowest that was found with every copy whole and touching the slab, and with no atom of the slab over about 1.8 Å from its site. It has to repeat with the cell, so an order that doesn't fit is missed. Copies may not come within bonding distance, of about 1.25 single bonds, except by metal, Si or B atoms, or as bare P. Nothing here tests a layer against breaking up, or against a compound of the film. The cell holds only a few copies, and some counts can't pack evenly in it. So where the binding jumps, and by how much, depends on the cell as well as on the ligand. ", "known_errors": ["Against 9 binding energies of H, O and small molecules on Ru, Rh and Ir, derived from measurements, the mean absolute error was 0.33 eV (29% of the mean size) in rev-vdW-DF2, 0.49 (43%) in r²SCAN+rVV10, 0.33 (29%) in optB88-vdW and 0.29 (25%) in RPBE. In rev-vdW-DF2, all of them were too strong. RPBE's error is mostly that of NH₃ and two alkanes, which it binds too weakly or not at all. In rev-vdW-DF2, 7 differences between them of over 0.2 eV (0.61 on average) were 25% off, and 100% had the right sign. So rev-vdW-DF2 missed our pass mark (0.2 eV and 25%, with differences under 50% off and 85% right in sign). Trends between faces are barely tested. No measured case had a halogen, a precursor or a large ligand, or was on Mo or a compound.", "Against the 7 densest layers seen in vacuum on Ru and Rh, the mean absolute error was 0.10 of a layer (17% of the mean size) in rev-vdW-DF2, 0.14 (23%) in r²SCAN+rVV10, 0.10 (17%) in optB88-vdW and 0.08 (14%) in RPBE. Ours end where one more molecule binds by under 30 kT, partly at assumed temperatures, and Cl's and Br's were 56% and 31% too dense in rev-vdW-DF2, though slow sticking may limit the measured ones. Against 2 measured falls of binding with coverage on Ru, the mean absolute error was 0.18 eV (41% of the mean size) in rev-vdW-DF2, 0.15 (34%) in r²SCAN+rVV10, 0.18 (40%) in optB88-vdW and 0.07 (16%) in RPBE. So rev-vdW-DF2 met our pass mark (20% in the layers, and 0.2 eV and 50% in the falls). No measured case was of a large ligand, or on Mo or a compound.", "For 42 random fragments and faces, a search twice as long from another seed differed by 0.010 eV a copy on average over 216 counts (4% of their mean change with coverage), and 0.24 at worst, where no atom of the slab had moved by over 0.8 Å. Where one had, it was 0.037 eV a copy on average over 69 counts (11% of their mean change with coverage), and 0.23 at worst.", "In 54 random cases with no spin in the narrower cells, VASP's r²SCAN+rVV10 gave the changes in a copy's mean energy with coverage within 0.011 eV of this program's on average (2.4% of their mean size), and 0.05 eV at worst."], "search": "At each count the learned potential PET-MAD began 48 to 128 relaxations, of ordered and random arrangements and of changes to the lowest. Another learned potential also ranked the lowest, with short anneals. DFT relaxed up to 5 of each count, and a lower one may exist.", "reaction": "cod(g) → cod*", "how_to_read": "A further copy's energy is the mean for those added since the row before. Structures have z from the clean slab's highest atom, and leave out H. Distances between copies leave out H.", "clean_face_in_rev-vdW-DF2": {"sides_Å": [[12.09, 0.0], [0.0, 12.09]], "repeats_of_its_smallest_cell": 4, "work_function_eV": 4.06, "highest_atoms_Å": "Al 0.95 2.08 -2.29; Al 0.95 8.12 -2.29; Al 6.99 2.08 -2.29; Al 6.99 8.12 -2.29; Al 2.08 5.10 -2.29; Al 2.08 11.14 -2.29; Al 8.12 5.10 -2.29; Al 8.12 11.14 -2.29; Al 3.97 0.94 -2.29; Al 3.97 6.99 -2.29; Al 10.01 0.95 -2.29; Al 10.01 6.99 -2.29; Al 5.10 3.97 -2.29; Al 5.10 10.01 -2.29; Al 11.14 3.97 -2.29; Al 11.14 10.01 -2.29; Cu 3.02 3.02 -0.98; Cu 3.02 9.07 -0.98; Cu 9.07 3.02 -0.98; Cu 9.07 9.07 -0.98; Cu 0.00 0.00 -0.98; Cu 0.00 6.04 -0.98; Cu 6.05 0.00 -0.98; Cu 6.04 6.05 -0.98; Al 3.95 5.12 0.00; Al 3.95 11.16 0.00; Al 9.99 5.12 0.00; Al 9.99 11.16 0.00; Al 5.12 2.09 0.00; Al 5.12 8.14 0.00; Al 11.16 2.09 0.00; Al 11.16 8.14 0.00; Al 0.93 3.95 0.00; Al 0.92 9.99 0.00; Al 6.97 3.95 0.00; Al 6.97 9.99 0.00; Al 2.10 0.93 0.00; Al 2.10 6.97 0.00; Al 8.14 0.93 0.00; Al 8.14 6.97 0.00"}, "layers": [{"copies": 1, "per_nm²": 0.7, "each_further_copy_eV": {"rev-vdW-DF2": -1.29, "r²SCAN+rVV10": -1.48, "optB88-vdW": -1.37, "RPBE": -0.29, "range": "1.19 eV, 107% of their mean size (0.19 eV without RPBE)", "signs": "agree"}, "in_rev-vdW-DF2": {"copies_by_their_bonds": {"C to 1 Al (×2)": 1}, "bonds_to_the_slab_Å": {"C–Al": "2.03"}, "mean_bader_charge_e": -1.34, "work_function_eV": 4.06, "largest_move_of_a_slab_atom_Å": 0.4, "structure_Å": "C 8.56 1.04 4.98; C 9.89 0.98 4.95; C 10.69 -0.19 4.43; C 10.89 -0.23 2.89; C 9.64 -0.56 2.05; C 8.57 0.56 2.01; C 7.34 0.31 2.90; C 7.66 0.00 4.39"}}, {"copies": 2, "per_nm²": 1.4, "each_further_copy_eV": {"rev-vdW-DF2": -1.44, "r²SCAN+rVV10": -1.64, "optB88-vdW": -1.58, "RPBE": -0.12, "range": "1.52 eV, 127% of their mean size (0.20 eV without RPBE)", "signs": "agree"}, "mean_of_all_copies_eV": {"rev-vdW-DF2": -1.36, "r²SCAN+rVV10": -1.56, "optB88-vdW": -1.48, "RPBE": -0.2}, "in_rev-vdW-DF2": {"copies_by_their_bonds": {"C to 1 Al (×2)": 2}, "bonds_to_the_slab_Å": {"C–Al": "2.02 to 2.03"}, "to_the_nearest_other_copy_Å": "3.90", "mean_bader_charge_e": -1.33, "work_function_eV": 4.08, "largest_move_of_a_slab_atom_Å": 0.46, "structure_Å": "C 8.47 6.78 5.07; C 9.80 6.74 5.05; C 10.63 5.66 4.40; C 10.82 5.79 2.86; C 9.57 5.51 2.00; C 8.48 6.60 2.05; C 7.26 6.26 2.92; C 7.59 5.79 4.36; C 10.11 -0.50 4.98; C 10.00 0.84 4.97; C 8.80 1.60 4.46; C 8.75 1.81 2.93; C 8.46 0.57 2.06; C 9.61 -0.48 2.01; C 9.39 -1.71 2.90; C 9.09 -1.41 4.39"}}, {"copies": 3, "per_nm²": 2.1, "each_further_copy_eV": {"rev-vdW-DF2": -1.42, "r²SCAN+rVV10": -1.6, "optB88-vdW": -1.58, "RPBE": -0.03, "range": "1.57 eV, 136% of their mean size (0.18 eV without RPBE)", "signs": "too near zero to tell"}, "mean_of_all_copies_eV": {"rev-vdW-DF2": -1.38, "r²SCAN+rVV10": -1.57, "optB88-vdW": -1.51, "RPBE": -0.15}, "in_rev-vdW-DF2": {"copies_by_their_bonds": {"C to 1 Al (×2)": 3}, "bonds_to_the_slab_Å": {"C–Al": "2.02 to 2.03"}, "to_the_nearest_other_copy_Å": "3.88 to 3.90", "mean_bader_charge_e": -1.34, "work_function_eV": 4.1, "largest_move_of_a_slab_atom_Å": 0.46, "structure_Å": "C 9.81 -0.61 5.06; C 9.74 0.73 5.06; C 8.63 1.54 4.45; C 8.73 1.76 2.92; C 8.47 0.53 2.02; C 9.59 -0.54 2.03; C 9.28 -1.78 2.89; C 8.83 -1.49 4.34; C 2.53 1.02 5.01; C 3.86 0.89 4.99; C 4.59 -0.30 4.43; C 4.79 -0.31 2.90; C 3.54 -0.56 2.03; C 2.50 0.59 2.03; C 1.27 0.36 2.93; C 1.59 0.03 4.41; C 8.40 6.66 5.09; C 9.74 6.63 5.07; C 10.57 5.57 4.39; C 10.77 5.75 2.87; C 9.54 5.49 1.98; C 8.45 6.59 2.05; C 7.22 6.23 2.90; C 7.53 5.71 4.33"}}, {"copies": 4, "per_nm²": 2.7, "each_further_copy_eV": {"rev-vdW-DF2": -1.57, "r²SCAN+rVV10": -1.75, "optB88-vdW": -1.79, "RPBE": 0.16, "range": "1.95 eV, 148% of their mean size (0.22 eV without RPBE)", "signs": "differ, but only by RPBE's"}, "mean_of_all_copies_eV": {"rev-vdW-DF2": -1.43, "r²SCAN+rVV10": -1.61, "optB88-vdW": -1.58, "RPBE": -0.07}, "in_rev-vdW-DF2": {"copies_by_their_bonds": {"C to 1 Al (×2)": 4}, "bonds_to_the_slab_Å": {"C–Al": "2.03"}, "to_the_nearest_other_copy_Å": "3.90", "work_function_eV": 4.12, "largest_move_of_a_slab_atom_Å": 0.44, "structure_Å": "C 9.80 -0.52 5.08; C 9.71 0.82 5.05; C 8.60 1.59 4.39; C 8.72 1.77 2.86; C 8.50 0.51 1.99; C 9.63 -0.54 2.04; C 9.33 -1.76 2.94; C 8.85 -1.43 4.37; C 3.76 5.49 5.07; C 3.69 6.83 5.05; C 2.58 7.62 4.40; C 2.69 7.80 2.87; C 2.45 6.56 1.99; C 3.58 5.50 2.04; C 3.27 4.28 2.92; C 2.80 4.60 4.36; C 2.49 0.72 5.08; C 3.83 0.64 5.05; C 4.61 -0.47 4.40; C 4.79 -0.34 2.87; C 3.54 -0.58 1.99; C 2.48 0.55 2.04; C 1.26 0.25 2.93; C 1.58 -0.23 4.37; C 8.53 6.79 5.07; C 9.87 6.71 5.05; C 10.65 5.60 4.40; C 10.83 5.71 2.87; C 9.59 5.47 1.99; C 8.53 6.60 2.04; C 7.31 6.30 2.92; C 7.63 5.84 4.37"}}, {"copies": 5, "per_nm²": 3.4, "each_further_copy_eV": {"rev-vdW-DF2": 0.74, "r²SCAN+rVV10": 0.87, "optB88-vdW": 0.47, "RPBE": 3.47, "range": "3.00 eV, 216% of their mean size (0.40 eV without RPBE)", "signs": "agree"}, "mean_of_all_copies_eV": {"rev-vdW-DF2": -1.0, "r²SCAN+rVV10": -1.12, "optB88-vdW": -1.17, "RPBE": 0.64}, "in_rev-vdW-DF2": {"copies_by_their_bonds": {"C to 1 Al (×2)": 4, "C to 1 Al": 1}, "bonds_to_the_slab_Å": {"C–Al": "1.97 to 2.47"}, "to_the_nearest_other_copy_Å": "3.35 to 3.59", "mean_bader_charge_e": -1.08, "work_function_eV": 3.84, "largest_move_of_a_slab_atom_Å": 0.76, "structure_Å": "C 12.59 9.24 5.14; C 11.31 9.64 5.08; C 10.22 9.19 4.13; C 10.29 9.49 2.61; C 11.49 8.89 1.87; C 12.77 9.73 2.10; C 13.82 9.00 2.92; C 13.29 8.31 4.20; C 9.81 4.60 5.08; C 8.49 4.76 4.91; C 7.81 5.93 4.28; C 7.67 5.93 2.74; C 8.95 6.21 1.95; C 9.97 5.08 2.09; C 11.16 5.27 3.03; C 10.84 5.53 4.53; C 4.56 9.52 5.10; C 5.14 10.71 4.86; C 6.51 10.85 4.26; C 6.54 10.78 2.72; C 6.44 9.42 2.00; C 5.10 8.66 2.11; C 4.81 7.74 3.32; C 5.20 8.23 4.73; C 3.86 4.48 5.28; C 4.98 3.76 5.43; C 5.22 2.38 4.88; C 5.60 2.26 3.37; C 4.48 2.57 2.37; C 4.16 4.08 2.29; C 2.86 4.51 2.97; C 2.71 4.06 4.44; C 10.77 1.29 5.74; C 12.09 1.40 5.52; C 12.93 0.76 4.44; C 12.82 1.41 3.03; C 11.41 1.15 2.57; C 10.41 1.91 3.10; C 9.19 1.32 3.70; C 9.75 0.52 4.92"}}, {"copies": 6, "per_nm²": 4.1, "mean_of_all_copies_eV": {"rev-vdW-DF2": -0.38, "r²SCAN+rVV10": -0.45, "optB88-vdW": -0.57, "RPBE": 1.54}, "in_rev-vdW-DF2": {"copies_by_their_bonds": {"C to 1 Al (×2)": 6}, "bonds_to_the_slab_Å": {"C–Al": "2.00 to 2.11"}, "to_the_nearest_other_copy_Å": "3.12 to 3.29", "mean_bader_charge_e": -1.27, "work_function_eV": 4.22, "largest_move_of_a_slab_atom_Å": 1.05, "structure_Å": "C 7.90 4.03 5.44; C 9.10 4.57 5.64; C 10.29 4.26 4.77; C 10.26 4.87 3.35; C 9.55 4.16 2.19; C 8.04 4.33 2.07; C 7.15 3.50 3.00; C 7.65 3.02 4.37; C 12.88 8.38 5.54; C 11.64 8.88 5.54; C 10.54 8.29 4.72; C 10.61 8.56 3.18; C 11.49 7.72 2.25; C 12.98 8.04 2.22; C 13.88 7.52 3.35; C 13.27 7.19 4.73; C 6.70 8.46 5.92; C 5.63 9.24 5.74; C 4.50 8.84 4.83; C 4.78 9.00 3.30; C 5.39 7.81 2.54; C 6.90 7.75 2.69; C 7.43 6.95 3.88; C 6.80 7.12 5.29; C 3.46 0.24 5.38; C 2.30 -0.34 5.06; C 1.98 -1.11 3.81; C 2.19 -0.50 2.41; C 3.58 -0.24 1.82; C 4.13 1.15 2.13; C 4.90 1.29 3.45; C 4.71 0.23 4.57; C 1.50 3.58 5.57; C 2.54 4.34 5.96; C 3.87 4.34 5.28; C 3.96 5.03 3.88; C 3.35 4.39 2.61; C 1.82 4.30 2.44; C 1.11 3.08 3.05; C 1.58 2.63 4.43; C 8.39 -0.09 4.92; C 9.63 0.43 4.99; C 10.82 0.01 4.17; C 10.89 0.30 2.65; C 9.81 -0.39 1.82; C 8.45 0.32 1.91; C 7.48 -0.65 2.56; C 7.94 -1.14 3.96"}}, {"copies": 7, "per_nm²": 4.8, "mean_of_all_copies_eV": {"rev-vdW-DF2": 0.77, "r²SCAN+rVV10": 0.66, "optB88-vdW": 0.63, "RPBE": 3.04}, "in_rev-vdW-DF2": {"copies_by_their_bonds": {"C to 1 Al (×2)": 6, "C to 1 Al; C to 2 Al; H to 1 Al": 1}, "bonds_to_the_slab_Å": {"C–Al": "1.97 to 2.25", "H–Al": "2.03"}, "to_the_nearest_other_copy_Å": "2.84 to 2.99", "mean_bader_charge_e": -1.31, "work_function_eV": 4.1, "largest_move_of_a_slab_atom_Å": 0.84, "structure_Å": "C 3.74 3.16 5.84; C 2.96 4.22 5.59; C 3.40 5.29 4.65; C 3.12 5.02 3.13; C 4.24 4.45 2.29; C 4.50 2.99 2.60; C 5.39 2.68 3.80; C 5.11 3.09 5.28; C 5.41 8.14 5.54; C 6.54 8.83 5.68; C 6.97 9.85 4.66; C 7.32 9.36 3.21; C 6.29 9.43 2.07; C 5.48 8.15 1.97; C 4.47 7.79 3.08; C 4.45 8.48 4.45; C 10.51 8.44 5.03; C 11.66 8.24 5.65; C 12.80 7.44 5.11; C 13.21 7.21 3.59; C 12.60 7.36 2.17; C 11.72 8.52 1.78; C 10.32 8.38 2.34; C 10.15 7.79 3.74; C -0.36 3.55 5.34; C -0.13 2.24 5.43; C 0.12 1.52 4.15; C 1.43 1.93 3.46; C 1.32 2.27 1.97; C 0.01 2.96 1.65; C -0.32 4.18 2.55; C -0.10 4.38 4.11; C 8.87 0.50 5.27; C 9.99 -0.17 5.05; C 10.34 -1.05 3.89; C 10.63 -0.56 2.46; C 9.43 -0.52 1.54; C 8.56 0.67 1.84; C 7.50 0.41 2.92; C 7.68 0.77 4.41; C 3.78 11.00 5.93; C 2.57 10.47 6.13; C 1.44 10.86 5.24; C 1.49 10.16 3.83; C 1.88 10.92 2.55; C 3.40 10.94 2.41; C 4.18 11.86 3.35; C 3.99 12.07 4.91; C 8.30 3.67 5.41; C 7.90 4.81 5.98; C 8.10 6.09 5.26; C 7.27 6.20 3.95; C 7.95 5.95 2.58; C 7.58 4.57 2.10; C 8.43 3.48 2.70; C 9.06 3.62 4.11"}}, {"copies": 8, "per_nm²": 5.5, "mean_of_all_copies_eV": {"rev-vdW-DF2": 2.01, "r²SCAN+rVV10": 1.81, "optB88-vdW": 1.97, "RPBE": 4.57}, "in_rev-vdW-DF2": {"copies_by_their_bonds": {"C to 1 Al; C to 2 Al; H to 1 Al": 8}, "bonds_to_the_slab_Å": {"C–Al": "2.07 to 2.24", "H–Al": "1.99"}, "to_the_nearest_other_copy_Å": "2.79", "mean_bader_charge_e": -1.54, "work_function_eV": 3.31, "largest_move_of_a_slab_atom_Å": 0.49, "structure_Å": "C 2.47 11.67 5.73; C 2.76 12.91 5.31; C 2.98 13.56 3.97; C 3.30 13.06 2.53; C 2.58 12.03 1.65; C 2.25 10.60 2.10; C 1.65 10.59 3.52; C 2.27 10.43 4.94; C 2.47 5.63 5.73; C 2.76 6.86 5.31; C 2.98 7.51 3.97; C 3.30 7.01 2.53; C 2.58 5.99 1.65; C 2.25 4.56 2.10; C 1.65 4.55 3.52; C 2.27 4.39 4.94; C 8.51 11.67 5.73; C 8.81 12.91 5.31; C 9.02 13.56 3.97; C 9.34 13.06 2.53; C 8.62 12.03 1.65; C 8.29 10.60 2.10; C 7.69 10.59 3.52; C 8.32 10.43 4.94; C 8.51 5.63 5.73; C 8.81 6.86 5.31; C 9.02 7.51 3.97; C 9.34 7.01 2.53; C 8.62 5.99 1.65; C 8.29 4.56 2.10; C 7.69 4.55 3.52; C 8.32 4.39 4.94; C 5.49 9.50 5.73; C 5.79 8.27 5.31; C 6.00 7.61 3.98; C 6.32 8.11 2.53; C 5.60 9.13 1.65; C 5.27 10.57 2.10; C 4.67 10.57 3.52; C 5.30 10.74 4.94; C 5.49 3.45 5.73; C 5.79 2.22 5.31; C 6.00 1.57 3.98; C 6.32 2.07 2.53; C 5.60 3.09 1.65; C 5.27 4.52 2.10; C 4.67 4.53 3.52; C 5.30 4.69 4.94; C 11.53 9.50 5.73; C 11.83 8.26 5.31; C 12.04 7.61 3.98; C 12.36 8.11 2.53; C 11.64 9.13 1.65; C 11.31 10.57 2.10; C 10.72 10.57 3.52; C 11.34 10.74 4.94; C 11.53 3.45 5.73; C 11.83 2.22 5.31; C 12.04 1.57 3.98; C 12.36 2.07 2.53; C 11.64 3.09 1.65; C 11.31 4.52 2.10; C 10.72 4.53 3.52; C 11.34 4.69 4.94"}}], "denser_layers": "The search stopped once further copies bound over 3.5 eV more weakly than a lone one on PET-MAD. Beyond 4 in the cell further copies are unbound against cod(g) in every method, so those rows are forced packings. A real layer may saturate well before that, or take up more by rebuilding the face further.", "unevenness": "In rev-vdW-DF2 these counts lie above patches of a thinner and a denser layer: 2 (0.14 eV a cell), 3 (0.14 eV a cell). Either the copies gather into islands, or the denser layer rebuilds the face, or the cell or the search missed a lower arrangement.", "whether_the_methods_agree_on_further_copies": {"margin_eV": 0.05, "on_each_member's_sign": {"agree": 3, "disagree": 1, "too_close_to_tell": 1}, "on_each_pair's_order": {"agree": 4, "disagree": 5, "too_close_to_tell": 1}}, "doubts": ["Some of these results are doubtful; see the notes after them."], "notes_on_the_results": {"doubts": ["With 6, 7 in the cell, atoms of the slab move by up to 1.1 Å, which the listed structures don't show. So those energies include a lifting of atoms or a rebuilding of the face, which wasn't searched for itself. They can lie several eV a cell above the lowest, so no further copy's energy is listed between such a row and the next."]}, "run_times": ["a search for a fragment's layers with the learned potential PET-MAD (248 atoms): 8,036 s on 16 vCPUs (AMD EPYC).", "anneals by molecular dynamics, and relaxations with a learned potential, and not DFT, 8 runs (108 to 248 atoms): 119 to 170 s each on one shared H100.", "relaxations with a learned potential, and not DFT, 8 runs (108 to 248 atoms): 2 to 7 s each on one shared H100.", "rev-vdW-DF2 relaxation of a slab in our DFT code, 23 runs (88 to 188 atoms): 45 to 1,022 s each on 16 vCPUs (AMD EPYC, Intel Xeon).", "rev-vdW-DF2 single point on a slab in our DFT code, with a search for lower electronic states, 7 runs (88 to 188 atoms): 40 to 547 s each on 16 vCPUs (AMD EPYC, Intel Xeon).", "r²SCAN+rVV10 single point on a slab in our DFT code, with a search for lower electronic states, 6 runs (88 to 188 atoms): 124 to 513 s each on 16 vCPUs (AMD EPYC, Intel Xeon).", "optB88-vdW single point on a slab in our DFT code, with a search for lower electronic states, 6 runs (88 to 188 atoms): 56 to 130 s each on 16 vCPUs (AMD EPYC, Intel Xeon).", "RPBE single point on a slab in our DFT code, with a search for lower electronic states, 6 runs (88 to 188 atoms): 32 to 72 s each on 16 vCPUs (AMD EPYC).", "rev-vdW-DF2 relaxation of a slab in our DFT code, 10 runs (208 to 248 atoms): 171 to 507 s each on 32 vCPUs (AMD EPYC, Intel Xeon).", "rev-vdW-DF2 single point on a slab in our DFT code, with a search for lower electronic states, 3 runs (208 to 248 atoms): 257 to 677 s each on 32 vCPUs (AMD EPYC, Intel Xeon).", "r²SCAN+rVV10 single point on a slab in our DFT code, with a search for lower electronic states, 3 runs (208 to 248 atoms): 140 to 854 s each on 32 vCPUs (AMD EPYC, Intel Xeon).", "optB88-vdW single point on a slab in our DFT code, with a search for lower electronic states, 3 runs (208 to 248 atoms): 40 to 69 s each on 32 vCPUs (AMD EPYC, Intel Xeon).", "RPBE single point on a slab in our DFT code, with a search for lower electronic states, 3 runs (208 to 248 atoms): 33 to 142 s each on 32 vCPUs (AMD EPYC, Intel Xeon)."]}